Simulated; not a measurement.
{"material": "amorphous Ge₀.₉Al₀.₁O₁.₉₅ on 4H-SiC", "family": "amorphous insulators on GaN and silicon carbide", "design": {"channel": "4H-SiC", "host": "Ge", "guest": "Al", "share": 0.1, "nitrogen": 0}, "what": "one cell of amorphous Ge₀.₉Al₀.₁O₁.₉₅", "formula": "Al4Ge35O76", "method": "Quenched from the melt with the learned potential PET-MAD, which also gave the vibrations, and relaxed with its cell in r²SCAN (our DFT code). The gap with vibrations is from one snapshot, so its difference from the gap at rest is noisy. A gap is at Γ. It passes over one filled level for every 20 anions, and up to as many empty ones that are spread over fewer than ten atoms. The optical permittivity is from r²SCAN in VASP.", "check_against_measurements": {"summary": "Barriers for holes were compared with 18 photoemission values from three groups, mostly of simple oxides on GaN. A change of insulator within one group's values was 0.63 eV off, against 1.03 eV for predicting no change, but among the metal oxides alone it was hardly better than predicting no change. Barriers for electrons failed the same check (1.6 eV off, no better than no change), and oxynitrides, the interface's own dipole and the other properties are unchecked.", "properties": {"barrier for holes": {"bar": "missed, with an error in a change of 0.63 eV, where 0.5 was allowed and predicting no change gives 1.03", "least_change_taken_as_resolved": "0.65 eV"}}, "failed": {"barrier for electrons": "an error in a change of 1.63 eV, against a bar of 0.50 and 1.60 for predicting no change"}}, "caveats": ["The hybrid's gaps of these glasses can miss those of real films by about 2 eV either way. Silica's is 9.9 eV against a measured 8.9 (Afanas'ev and Stesmans, 2000), and MgO's barriers on GaN are 2.3 eV for holes and 0.1 for electrons, against a measured 1.2 and 2.8 (Supardan and colleagues, 2019)."], "caution": "Some of these results are doubtful; see the notes after them.", "quench_ps": 13.8, "partly_crystallised": false, "density_g_cm3": 3.372, "optical_permittivity_zz": 2.501, "gap_ev": {"r2scan": 3.337, "hse06": 4.529, "dielectric_dependent_pbe0": 6.874, "dielectric_dependent_pbe0_with_vibrations": 6.418}, "cations": {"Al": {"anions_around": 4.25, "median_bond_angstrom": 1.751}, "Ge": {"anions_around": 4.029, "median_bond_angstrom": 1.747}}, "largest_force_left_ev_angstrom": 0.037, "structure_from_learned_potential": {"lattice_angstrom": [[12.425, 0.0, 0.0], [0.0, 12.425, 0.0], [0.0, 0.0, 12.425]], "sites_fractional": [["Ge", 0.7684, 0.3084, 0.7859], ["O", 0.233, 0.1693, 0.3396], ["O", 0.1911, 0.4466, 0.875], ["O", 0.7236, 0.7111, 0.0113], ["O", 0.4767, 0.6756, 0.3599], ["O", 0.9111, 0.996, 0.8961], ["Ge", 0.2674, 0.5521, 0.1436], ["Al", 0.7557, 0.5529, 0.7168], ["O", 0.2341, 0.2362, 0.9474], ["Ge", 0.6016, 0.6421, 0.021], ["O", 0.8033, 0.4173, 0.7131], ["O", 0.3839, 0.5351, 0.2142], ["Ge", 0.7457, 0.68, 0.4856], ["Ge", 0.2147, 0.0827, 0.5829], ["O", 0.2505, 0.0085, 0.9373], ["O", 0.865, 0.0105, 0.67], ["O", 0.6697, 0.0752, 0.0414], ["Ge", 0.8863, 0.5232, 0.158], ["O", 0.2175, 0.0634, 0.7217], ["O", 0.7865, 0.9746, 0.455], ["Ge", 0.508, 0.5886, 0.2542], ["Ge", 0.2776, 0.5582, 0.8808], ["O", 0.1114, 0.3874, 0.3538], ["O", 0.2203, 0.4176, 0.1426], ["Ge", 0.933, 0.7262, 0.3265], ["Ge", 0.8046, 0.2861, 0.2473], ["O", 0.1829, 0.3815, 0.5834], ["O", 0.0835, 0.0284, 0.2405], ["O", 0.823, 0.6238, 0.8161], ["O", 0.4025, 0.5176, 0.8315], ["O", 0.5865, 0.0785, 0.411], ["O", 0.5125, 0.1154, 0.1982], ["O", 0.9859, 0.8369, 0.2585], ["O", 0.9944, 0.4369, 0.1635], ["Ge", 0.3117, 0.7435, 0.7131], ["Ge", 0.0026, 0.939, 0.1672], ["O", 0.5735, 0.4713, 0.2866], ["O", 0.0993, 0.1637, 0.5614], ["O", 0.0883, 0.2405, 0.1793], ["Ge", 0.5506, 0.1496, 0.0682], ["Ge", 0.1747, 0.6715, 0.3539], ["O", 0.7607, 0.4016, 0.4547], ["Ge", 0.3043, 0.1227, 0.9938], ["O", 0.6448, 0.2515, 0.7286], ["O", 0.698, 0.0507, 0.8276], ["O", 0.9364, 0.7653, 0.9502], ["Ge", 0.5052, 0.6107, 0.7947], ["Al", 0.6986, 0.4696, 0.3476], ["O", 0.2308, 0.6596, 0.7961], ["O", 0.2364, 0.7918, 0.3686], ["Al", 0.292, 0.8491, 0.4848], ["Ge", 0.7778, 0.0762, 0.1317], ["Ge", 0.339, 0.2272, 0.4048], ["Ge", 0.7794, 0.0559, 0.5672], ["O", 0.0903, 0.2832, 0.7616], ["Ge", 0.5717, 0.1748, 0.3109], ["O", 0.7914, 0.4313, 0.2272], ["O", 0.6726, 0.2723, 0.2971], ["Ge", 0.8383, 0.0625, 0.7992], ["Ge", 0.1706, 0.1337, 0.2165], ["Ge", 0.8536, 0.3039, 0.4806], ["O", 0.2791, 0.1124, 0.1316], ["Ge", 0.8386, 0.6631, 0.9448], ["O", 0.174, 0.6255, 0.2191], ["O", 0.8768, 0.9815, 0.1164], ["O", 0.6175, 0.5432, 0.753], ["O", 0.3185, 0.1861, 0.5445], ["O", 0.5221, 0.6864, 0.9142], ["O", 0.4312, 0.8628, 0.4758], ["O", 0.2517, 0.7674, 0.5923], ["O", 0.7892, 0.6131, 0.5966], ["O", 0.5526, 0.6717, 0.148], ["O", 0.2317, 0.5717, 0.4424], ["O", 0.4434, 0.6937, 0.6994], ["O", 0.6116, 0.5004, 0.0171], ["O", 0.2778, 0.6043, 0.0143], ["Ge", 0.1994, 0.4391, 0.4472], ["O", 0.7263, 0.0584, 0.2604], ["O", 0.0965, 0.8876, 0.8225], ["Ge", 0.2095, 0.3145, 0.8342], ["O", 0.8723, 0.5463, 0.0219], ["O", 0.6318, 0.7576, 0.521], ["O", 0.9658, 0.3471, 0.5572], ["O", 0.8447, 0.766, 0.4259], ["O", 0.3257, 0.868, 0.7809], ["O", 0.6451, 0.0436, 0.613], ["O", 0.3169, 0.2957, 0.744], ["O", 0.802, 0.193, 0.5492], ["O", 0.5795, 0.2871, 0.0756], ["O", 0.3234, 0.3655, 0.4504], ["O", 0.5025, 0.3387, 0.8773], ["O", 0.4452, 0.1215, 0.9797], ["O", 0.4653, 0.2517, 0.3609], ["Ge", 0.1071, 0.375, 0.2113], ["Ge", 0.2213, 0.9537, 0.8124], ["O", 0.8811, 0.6443, 0.2234], ["O", 0.8307, 0.209, 0.1342], ["O", 0.4779, 0.1419, 0.7489], ["O", 0.8975, 0.2613, 0.3498], ["Ge", 0.6072, 0.3721, 0.9666], ["O", 0.6128, 0.8623, 0.3276], ["Ge", 0.0727, 0.2878, 0.6224], ["Ge", 0.999, 0.8869, 0.9249], ["Ge", 0.5336, 0.7869, 0.4238], ["Al", 0.3282, 0.3254, 0.6024], ["O", 0.7128, 0.6034, 0.3747], ["O", 0.0681, 0.9134, 0.0457], ["O", 0.8626, 0.2024, 0.7899], ["O", 0.7337, 0.3339, 0.9198], ["Ge", 0.6126, 0.1076, 0.7315], ["O", 0.2336, 0.9785, 0.4994], ["O", 0.0393, 0.6603, 0.3902], ["Ge", 0.6768, 0.9781, 0.3664], ["Ge", 0.4871, 0.2879, 0.7488], ["O", 0.4653, 0.3505, 0.6263]]}, "structure_after_r2scan": {"lattice_angstrom": [[12.351, -0.169, -0.259], [-0.169, 12.282, 0.439], [-0.259, 0.439, 12.572]], "sites_fractional": [["Ge", 0.7729, 0.3115, 0.7966], ["O", 0.2492, 0.1789, 0.3281], ["O", 0.1962, 0.4372, 0.8774], ["O", 0.7312, 0.7062, 0.0222], ["O", 0.4616, 0.682, 0.3341], ["O", 0.9337, 0.0024, 0.8977], ["Ge", 0.2487, 0.5737, 0.1302], ["Al", 0.7509, 0.5602, 0.7223], ["O", 0.237, 0.2202, 0.9385], ["Ge", 0.6041, 0.6408, 0.0163], ["O", 0.8071, 0.4289, 0.728], ["O", 0.3625, 0.5317, 0.2042], ["Ge", 0.7357, 0.6743, 0.4785], ["Ge", 0.2133, 0.0818, 0.5826], ["O", 0.2724, 0.9911, 0.9364], ["O", 0.8579, 0.0108, 0.6864], ["O", 0.6676, 0.0704, 0.0709], ["Ge", 0.8746, 0.5227, 0.1607], ["O", 0.2174, 0.0568, 0.7202], ["O", 0.7803, 0.9496, 0.4892], ["Ge", 0.4908, 0.5849, 0.2448], ["Ge", 0.2744, 0.5582, 0.8778], ["O", 0.1217, 0.3817, 0.343], ["O", 0.1737, 0.4515, 0.1185], ["Ge", 0.9252, 0.723, 0.3215], ["Ge", 0.8062, 0.2952, 0.2515], ["O", 0.1882, 0.3836, 0.5685], ["O", 0.0922, 0.0283, 0.245], ["O", 0.8104, 0.6394, 0.8199], ["O", 0.4054, 0.5227, 0.8508], ["O", 0.6124, 0.0645, 0.4166], ["O", 0.5091, 0.1176, 0.2163], ["O", 0.9724, 0.8435, 0.2582], ["O", 0.959, 0.4107, 0.1915], ["Ge", 0.3096, 0.7417, 0.7015], ["Ge", 0.0078, 0.9464, 0.1666], ["O", 0.5527, 0.4663, 0.2906], ["O", 0.0985, 0.1645, 0.5571], ["O", 0.098, 0.2426, 0.1669], ["Ge", 0.5523, 0.1477, 0.0868], ["Ge", 0.1703, 0.6834, 0.3382], ["O", 0.753, 0.3984, 0.4559], ["Ge", 0.3103, 0.1097, 0.9943], ["O", 0.6489, 0.253, 0.7351], ["O", 0.7047, 0.0514, 0.8456], ["O", 0.9414, 0.7649, 0.959], ["Ge", 0.5065, 0.6123, 0.7943], ["Al", 0.6836, 0.4647, 0.3467], ["O", 0.2257, 0.6481, 0.775], ["O", 0.2202, 0.8097, 0.3589], ["Al", 0.2886, 0.8587, 0.4711], ["Ge", 0.7883, 0.0806, 0.1475], ["Ge", 0.3456, 0.231, 0.4112], ["Ge", 0.7652, 0.0463, 0.5809], ["O", 0.0969, 0.282, 0.7514], ["Ge", 0.574, 0.1703, 0.3276], ["O", 0.7694, 0.4386, 0.2268], ["O", 0.6745, 0.2682, 0.3007], ["Ge", 0.8431, 0.0658, 0.8092], ["Ge", 0.1806, 0.1353, 0.212], ["Ge", 0.8463, 0.2998, 0.4836], ["O", 0.2797, 0.1012, 0.1287], ["Ge", 0.8387, 0.6656, 0.9479], ["O", 0.1718, 0.6585, 0.2014], ["O", 0.8927, 0.008, 0.1043], ["O", 0.6121, 0.5402, 0.7539], ["O", 0.3167, 0.1905, 0.5489], ["O", 0.538, 0.6958, 0.9008], ["O", 0.4272, 0.8657, 0.4492], ["O", 0.2517, 0.7709, 0.5788], ["O", 0.7818, 0.6177, 0.5979], ["O", 0.5411, 0.6619, 0.133], ["O", 0.2391, 0.5781, 0.4194], ["O", 0.4404, 0.6918, 0.6923], ["O", 0.6222, 0.4998, 0.0092], ["O", 0.2666, 0.6216, 0.9983], ["Ge", 0.2088, 0.4423, 0.4316], ["O", 0.7765, 0.0384, 0.2813], ["O", 0.1045, 0.8767, 0.8345], ["Ge", 0.2158, 0.3112, 0.8284], ["O", 0.8811, 0.5447, 0.0244], ["O", 0.619, 0.7462, 0.5053], ["O", 0.96, 0.3456, 0.5601], ["O", 0.839, 0.76, 0.4163], ["O", 0.3265, 0.8591, 0.7748], ["O", 0.6337, 0.0405, 0.6322], ["O", 0.3214, 0.3014, 0.7409], ["O", 0.7908, 0.1847, 0.5502], ["O", 0.5817, 0.2876, 0.0812], ["O", 0.3338, 0.3714, 0.444], ["O", 0.5062, 0.338, 0.8757], ["O", 0.4519, 0.1154, 0.9929], ["O", 0.4807, 0.2372, 0.3966], ["Ge", 0.0937, 0.3747, 0.2045], ["Ge", 0.2295, 0.9439, 0.8147], ["O", 0.8757, 0.6448, 0.2175], ["O", 0.8279, 0.2202, 0.144], ["O", 0.4797, 0.1414, 0.7607], ["O", 0.8958, 0.2661, 0.3598], ["Ge", 0.6116, 0.37, 0.9667], ["O", 0.6162, 0.8645, 0.317], ["Ge", 0.0763, 0.2877, 0.6139], ["Ge", 0.0107, 0.8869, 0.9333], ["Ge", 0.5246, 0.7868, 0.4031], ["Al", 0.3328, 0.3293, 0.5999], ["O", 0.7014, 0.5996, 0.3706], ["O", 0.0771, 0.9131, 0.0557], ["O", 0.8678, 0.208, 0.7986], ["O", 0.7364, 0.3274, 0.9275], ["Ge", 0.6138, 0.1057, 0.7465], ["O", 0.2392, 0.9889, 0.4957], ["O", 0.0373, 0.6522, 0.3769], ["Ge", 0.6967, 0.9642, 0.373], ["Ge", 0.4947, 0.2892, 0.7501], ["O", 0.4712, 0.3546, 0.6253]]}, "notes_on_the_results": {"known_limit": "Against 12 measured cases on GaN and SiC, ten of this method's conduction edges were within about 0.8 eV, as often high as low. MgO's was about 3 eV too low, and that of an oxide of Al and Ti 1.5 eV too high. So a change in the barrier for electrons between insulators was no better than predicting none. "}, "run_times": ["r²SCAN and HSE06 on the channel's crystal in our DFT code (8 atoms): 8 s on 16 vCPUs (Intel Xeon).", "melt, quench and vibrations of the glass with PET-MAD, 6 runs (115 atoms): 907 to 3,920 s each on 4 vCPUs (AMD EPYC, Intel Xeon).", "r²SCAN relaxation of the glass in our DFT code, 6 runs (115 atoms): 128 to 476 s each on 16 vCPUs (AMD EPYC, Intel Xeon).", "levels of the glass in our DFT code, once with HSE06 and twice with dielectric-dependent PBE0, 6 runs (115 atoms): 392 to 1,211 s each on 16 vCPUs (AMD EPYC).", "melt and quench of the insulator on the channel with PET-MAD, 10 runs (289 atoms): 684 to 1,157 s each on 16 vCPUs (AMD EPYC, Intel Xeon).", "r²SCAN relaxation of the stack in our DFT code, 10 runs (385 atoms): 258 to 454 s each on 16 vCPUs (AMD EPYC, Intel Xeon)."]}